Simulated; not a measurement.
{"formula": "La4PdSi3", "space_group": "Pmm2", "property": "magnetic moments under pressure", "method": {"name": "r²SCAN, from cells of slightly less and more volume with the shape and atoms relaxed, at 0 K", "program": "dft", "known_error": "In our tests of r²SCAN on three strongly magnetic metals, the net moment's fall with pressure was within 12% of the measured one in two of them, but three times too small in YFe₂, and in 29 crystals whose d ln m/d ln V was 1 or more, another meta-GGA found no magnetic order in half, and typically differed by a factor of two in the rest."}, "caution": "The crystal's structure or ground state is in some doubt; see the notes after the results.", "structure": {"cell": {"a": 4.117, "b": 4.446, "c": 11.428}, "sites": [["La", "1a", 0, 0, 0], ["La", "1b", 0, 0.5, 0.497], ["La", "1c", 0.5, 0, 0.284], ["La", "1d", 0.5, 0.5, 0.7764], ["Pd", "1a", 0, 0, 0.708], ["Si", "1b", 0, 0.5, 0.205], ["Si", "1c", 0.5, 0, 0.5726], ["Si", "1d", 0.5, 0.5, 0.0771]], "relaxed_in": "r²SCAN", "starting_structure": "a calculated one from the Alexandria database"}, "values": {"log_moment_slope_with_log_volume": 0.03, "hydrostatic_bulk_modulus_GPa": 63.5}, "ground_state": {"method": "r²SCAN", "program": "dft", "energy_above_hull_meV_per_atom": 53, "magnetic_order": "ferrimagnetic", "kind_of_order_is_decided_in_this_method": false}, "notes_on_the_results": {"notes": ["With 2% less and more volume (steps of 0.02 in ln V), and the shape and atoms relaxed, in the same magnetic order, the pressure changes by +1.32 and −1.22 GPa, which is a bulk modulus of 63.5 GPa. Each 1% of volume changes a by 0.30%, b by 0.24% and c by 0.46%.", "The integral of the spin density's size, which is 0.21 μB per atom, changes by −0.32% when squeezed and by −0.22% when stretched, so d ln m/d ln V is 0.03. The net moment changes by −0.014 and +0.010 μB per formula unit.", "The remaining notes are on the crystal's structure and ground state.", "The magnetic order is undecided, since the lowest states are too close to rank with confidence. DFT often gives a metal weak moments that the real one lacks, so this one's may not be real."]}, "run_times": {"this_property": ["r²SCAN relaxation in a fixed cell, 8 runs (8 atoms, 432 k-points, spin-polarised): from 45 s (2 steps) to 1.7 min (3 steps) on 16 vCPUs, summing to 9.4 min."]}}